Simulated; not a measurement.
{"film": "amorphous Ga–Zn oxide (Ga:Zn = 1:1)", "defect": "one H in an oxygen vacancy", "method": "Plane-wave PAW DFT in VASP 6.6.1, with the potentials In_d, Ga_d_GW, Zn, O and H, at 450 eV, in a periodic amorphous cell of about 72 metal atoms, made self-consistent at the one k-point (¼, ¼, ¼). Each run begins with a rough one in PBEsol, which in a charged cell gives a BRMIX warning, as it starts from neutral atoms. Every run is a single point at a structure that r²SCAN relaxed in our DFT code, in a cell that a learned potential had quenched. A defect's structure is a minimum from a search about one site. It needn't be the lowest there, nor its charge the stable one. The cell has one defect for about 100 O, and a uniform background cancels any charge. Its O are matched to the perfect film's by the least movement, which also names any vacant site, and a distance from the defect is from the nearest of that site and its H. r²SCAN and LAK are meta-GGAs, and HSE06 is a screened hybrid. A quadrupole coupling, as NMR sees it, is C_Q = eQV_zz/h, where V_zz is the largest principal value in size of the electric field gradient at the nucleus, with the atoms at rest and no spin. η is that tensor's asymmetry, from 0 to 1, and near 1 the sign of C_Q means little. Q is 2.85783 for ²H, −25.58 for ¹⁷O, 772 for ¹¹⁵In, 107 for ⁷¹Ga and 122 for ⁶⁷Zn, in mb (Pyykkö, Mol. Phys. 116, 1328, 2018), the last good to 8%. The cores are frozen, so their polarisation is left out. The atoms described are any H, any hydroxyl's O, the nearest metal to any H on metal and, where electrons are trapped, the nearby metal or pair of metals whose spheres gain most s electrons in r²SCAN. Beside an H, those must also match the metals that hold the electrons in our DFT code. If that leaves no O or no metal, the most changed one is added, which is that within 4 Å whose 1s level the defect moves most, up or down. In, Ga and Zn count as bonded to O within 2.65, 2.35 and 2.5 Å, and to H within 2.45, 2.2 and 2.25, and H to O within 1.3.", "film's_making": "The film is modelled by 8 cubic, periodic and stoichiometric cells of 162 atoms, with no surface and no hydrogen of their own. A learned potential cooled each from a melt, at 10 K/ps from 1,900 to 700 K, at no pressure. r²SCAN relaxed the cells to zero pressure, though a cube keeps a shear stress of about 1 GPa, and aged them: it put a vacancy (neutral, and +2) or a proton at each O, or a hydride beside each metal atom, relaxed, undid that and relaxed again, and kept any form that was over 0.04 eV lower with no O–O or metal–metal bond. A wider search can still find lower ones. A sputtered or ALD film isn't made so, and its structure may differ.", "known_errors": "Against PySCF's r²SCAN with all electrons in 11 small molecules, the gradients at In, Ga and Zn were on average 10 to 12% too small with the usual potentials, and 2 to 4% with semicore ones, which free the next s and p shells. With either they were about 4% too small at O, and 3% too large at H. In four cells of amorphous InGaZnO₄, semicore potentials raised In's by 10%, Ga's by 9% and Zn's by 4%. No value here is corrected for that. In five defects' cells with the usual potentials, a cutoff of 600 eV or four k-points moved an element's in r²SCAN by under 1% on average. No larger cell was tried, and no second code has repeated a film.", "lab_check": "Against seven measured couplings of Zn, Ga and O in crystalline oxides and hydroxides, r²SCAN's median miss was 20%, which misses our bar of 15%, LAK's 20% and HSE06's 18%. r²SCAN's were 20 to 26% too small at three Ga, 43% at the one Zn, and up to 17% too large at three O. With semicore potentials, which we tried afterwards, its median miss was 18%. We found none at In or H, or in a film.", "series": "Quadrupole couplings: single H atoms in oxygen vacancies in amorphous Ga–Zn oxide (Ga:Zn = 1:1)", "cell": {"name": "cell 6, site 89", "atoms_with_no_defect": "Ga36 Zn36 O90", "side_Å": 12.66, "film's_density_g/cm³": 5.17}, "charge": "+1", "hydrogen_is": "H on metal", "metals_about_the_vacant_site_in_the_perfect_film": "Ga2Zn", "atoms_within_4_Å_of_the_defect_or_described_below,_by_their_numbers_in_this_cell,_xyz_in_Å": "the vacant site: 0.03 -0.44 0.01; H 161: 0.00 0.00 0.00; Ga 13: 0.08 0.59 1.50; Zn 45: -0.03 0.57 -1.85; Ga 6: 0.65 -3.22 0.00; O 147: 1.77 1.45 1.70; O 136: -1.11 -3.06 0.19; O 116: -1.13 1.89 1.84; O 128: 2.90 -0.85 0.14; O 103: 1.88 0.25 -2.19; Zn 37: -2.53 -1.84 0.13; O 135: 0.11 -0.53 3.03; O 92: -1.60 1.69 -1.98; O 157: -2.42 -0.93 1.92; O 100: 1.51 -2.81 -1.52; Ga 15: 2.62 -1.35 -1.61; O 114: 1.47 -2.83 1.67; O 139: -2.71 -1.06 -1.70; O 79: -0.36 -0.60 -3.31; Ga 22: 3.17 0.94 0.58; Ga 12: 0.37 -2.35 3.10; Ga 32: -3.20 0.71 -1.88; Ga 30: -1.71 -1.77 -3.11; Zn 69: -2.73 2.56 0.80", "nuclei": [{"nucleus": "²H of atom 161", "is": "an H on metal", "neighbours_(and_how_many_O_each_metal_has)": "Ga at 1.62 Å (3 O), Zn at 1.94 Å (3 O); nearest O at 2.85 and 2.87 Å", "C_Q_MHz": {"r²SCAN": 0.075, "LAK": 0.078, "HSE06": 0.077}, "η": {"r²SCAN": 0.12, "LAK": 0.11, "HSE06": 0.12}}, {"nucleus": "¹⁷O of atom 100", "is": "the most changed O within 4 Å", "neighbours_(and_how_many_O_each_metal_has)": "Ga at 1.79 Å (4 O), Ga at 1.84 Å (4 O), Zn at 2.00 Å (5 O)", "from_the_defect_Å": 3.18, "in_the_perfect_film": "Ga at 1.83 Å (4 O), Ga at 1.84 Å (4 O), Zn at 1.98 Å (4 O)", "moved_from_there_Å": 0.12, "in_the_perfect_film_in_r²SCAN": {"C_Q_MHz": 4.82, "η": 0.37}, "C_Q_MHz": {"r²SCAN": 5.43, "LAK": 5.01, "HSE06": 5.67}, "η": {"r²SCAN": 0.6, "LAK": 0.63, "HSE06": 0.6}}, {"nucleus": "⁷¹Ga of atom 13", "is": "the nearest metal to an H on metal", "neighbours": "O at 1.81, 1.89 and 1.90 Å; H at 1.62 Å; nearest metal Zn at 3.05 Å", "from_the_defect_Å": 1.62, "in_the_perfect_film": "O at 1.81, 1.83, 1.89 and 1.90 Å; nearest metal Zn at 2.98 Å", "moved_from_there_Å": 0.1, "in_the_perfect_film_in_r²SCAN": {"C_Q_MHz": -14.8, "η": 0.57}, "C_Q_MHz": {"r²SCAN": 14.7, "LAK": 14.8, "HSE06": 15.3}, "η": {"r²SCAN": 0.72, "LAK": 0.7, "HSE06": 0.71}}], "other_atoms_within_4_Å": {"columns": "the atom (and its neighbours), its distance from the defect in Å, C_Q in MHz in the perfect film in r²SCAN, the same here in r²SCAN, LAK and HSE06, and η here in r²SCAN", "rows": ["Zn 45 (3 O and 1 H, was 4 O) 1.94 24.6 36.0 36.2 36.6 0.37", "Ga 6 (4 O) 2.85 -14.3 -25.3 -25.4 -26.6 0.98", "O 147 (Ga3) 2.85 5.98 5.53 5.16 5.75 0.18", "O 136 (GaZn2) 2.86 4.19 4.59 4.30 4.76 0.70", "O 116 (GaZn3) 2.87 -4.25 -4.09 -3.90 -4.26 0.96", "O 128 (Ga2Zn) 2.89 5.03 5.03 4.75 5.15 0.51", "O 103 (Ga2Zn) 2.90 5.18 5.92 5.65 6.05 0.18", "Zn 37 (4 O) 2.92 -17.0 -14.9 -14.9 -15.1 0.71", "O 135 (Ga2Zn) 3.02 5.25 5.78 5.47 5.95 0.38", "O 92 (Ga2Zn) 3.06 5.93 6.00 5.63 6.18 0.14", "O 157 (Zn4) 3.14 -3.38 -3.64 -3.52 -3.72 0.59", "Ga 15 (4 O) 3.19 13.1 14.3 14.2 14.9 0.40", "O 114 (Ga2Zn2) 3.24 2.59 3.83 3.64 3.96 0.89", "O 139 (Ga2Zn) 3.29 4.54 4.62 4.35 4.79 0.41", "O 79 (GaZn2) 3.36 5.24 5.39 5.05 5.55 0.68", "Ga 22 (4 O) 3.36 -17.3 -17.7 -17.7 -18.6 0.62", "Ga 12 (4 O) 3.65 12.2 12.2 12.2 12.6 0.86", "Ga 32 (4 O) 3.78 -4.2 -6.1 -6.1 -6.4 0.61", "Ga 30 (4 O) 3.82 -11.4 -13.1 -13.1 -13.6 0.80", "Zn 69 (5 O) 3.83 -19.8 -19.4 -19.8 -19.8 0.91"]}, "run_times": ["r²SCAN ground state, with core levels and field gradients, in VASP, 2 runs (162 atoms): 529 to 621 s each on 16 vCPUs (AMD EPYC).", "LAK ground state, with core levels and field gradients, in VASP (162 atoms): 621 s on 16 vCPUs (AMD EPYC).", "HSE06 ground state, with core levels and field gradients, in VASP (162 atoms): 3,064 s on 16 vCPUs (AMD EPYC)."]}